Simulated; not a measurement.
{"molecule": "GeH2F2", "what": "The cross section and rate for the ionisation of difluorogermane by electrons, with its polarisability, in the gas", "formula": "H2F2Ge", "about": "Each species is calculated as one molecule in vacuum, in its lowest form found. Molecules are chosen to fill series, and some have never been made.", "series": ["The ions of MH2F2, in the gas", "The ions of GeF2X2, in the gas", "The ions of GeH2X2, in the gas", "The ions of GeHₙF2, in the gas", "The ions of GeH₄₋ₙFₙ, in the gas", "The ions of GeH2Fₙ, in the gas"], "method": {"structure": "The lowest form found of the neutral, a singlet, from starts that the learned potential OrbMol-v2 proposed. It was relaxed in ωB97X-D3(BJ), in PySCF.", "cross_section": "The binary-encounter-Bethe (BEB) model of Kim and Rudd (Phys. Rev. A 50, 3954), a formula with no fitted constant, on the binding and kinetic energies of Hartree–Fock orbitals from PySCF 2.15.1. Those are in def2-TZVP. The level with the largest share (92%) of the orbital that ωB97X-D3(BJ)'s ion lacks is moved to ωB97M-V's vertical ionisation energy, as is any that lies above that, and the others keep Hartree–Fock's energies, which are often too deep. The rates depend strongly on those levels, so they're rougher than the peak. It's the total over all the ions that a collision gives, but leaves out excitation followed by autoionisation. Orbitals of like energies are listed together. Atoms beyond Ne have that basis uncontracted, and SBKJC core potentials, after Huo and Kim (Chem. Phys. Lett. 319, 576). Ionisation from those cores is left out.", "on_G₀W₀'s_levels": "The same sum, on ωB97X-D3(BJ)'s orbitals in that basis, with their binding energies from PySCF's G₀W₀ (density-fitted, by analytic continuation), and with no level moved. Each estimates a band of the photoelectron spectrum, without spin–orbit coupling, though beyond about 20 eV a real band often breaks up into satellites. Levels that DFT puts deeper than 40 eV only keep DFT's energies, and are marked so. A level's make-up is Löwdin's, in the free atoms' orbitals.", "dipole_and_polarisability": "ωB97M-V without its VV10 term, in PySCF, with all electrons in x2c-TZVPPall and diffuse functions. The polarisability is the electronic part alone, from the dipole in small static fields."}, "checks_against_measurements": ["On 13 measured peak cross sections of main-group molecules (etchants, CO2 and halides of Si, Ga, Ge and Sn), BEB on Hartree–Fock's levels is off by a mean of 1.54 Å² (20.6%), and it misses the limits that were set beforehand (20% in values, 50% in their differences, and 85% of those with the right sign). Its mean signed error is -9.8%, and its largest is 3.71 Å². Its differences between related molecules are 38% off, and 10 of the 11 that are clearly not zero have the right sign. On those 13, BEB on G₀W₀'s levels is off by 22.7%, and misses the limits too. On 7 more (alcohols, oxides of nitrogen and C2H2), which are too few to judge, the two are off by 12.5% and 20.6%, or 16.1% and 19.5% with a rough value for SiMe4.", "The rates, and the cross sections away from the peak, aren't checked.", "On 240 measured photoelectron bands up to 20 eV, of 50 small closed-shell molecules with no metal (matched in order), G₀W₀ is off by a mean of 0.24 eV (1.6%) and at most 1.0 eV, which passes the limit of 3% that was set beforehand. On 58 measured first bands of closed shells, many with heavy atoms, G₀W₀ is off by a mean of 0.15 eV (1.3%) and at most 0.5 eV, which passes the limit of 3% that was set beforehand. Radicals' aren't checked.", "On 16 measured polarisabilities (of hydrides, halides, three metallocenes and OsO4), ωB97M-V is off by a mean of 0.31 Å³ (3.6%), which passes the limit of 6% that was set beforehand, as do its trends. It had no case like this one, so this counts as unchecked."], "vertical_ionisation_energy_eV": {"ωB97M-V": 12.85, "PBE0-D3(BJ)": 12.62, "r²SCAN-D4": 12.31, "B2GP-PLYP-D3(BJ)": 12.9, "CCSD(T)": 13.09}, "Hartree–Fock_orbitals_[binding_eV,kinetic_eV,electrons]": [[13.8, 26.4, 2, "moved to the ionisation energy"], [15.9, 51.9, 2], [16.9, 85.8, 2], [17.3, 83.6, 2], [18.1, 72.4, 6], [21.8, 43.1, 2], [42.4, 103.2, 4], [715.0, 1013.4, 4]], "BEB_cross_section_Å²": {"15 eV": 0.173, "20 eV": 0.902, "30 eV": 2.65, "50 eV": 4.37, "70 eV": 5.0, "100 eV": 5.19, "200 eV": 4.53, "500 eV": 2.88, "1000 eV": 1.81}, "its_peak": {"eV": 98, "Å²": 5.19}, "BEB_rate_coefficient_for_Maxwellian_electrons_m³_per_s": {"kT = 2 eV": {"value": 2.5e-17, "with_the_methods'_highest_and_lowest_ionisation_energies": [2.2e-17, 3.3e-17]}, "kT = 3 eV": {"value": 3.4e-16, "with_the_methods'_highest_and_lowest_ionisation_energies": [3.2e-16, 4.1e-16]}, "kT = 5 eV": {"value": 3.4e-15, "with_the_methods'_highest_and_lowest_ionisation_energies": [3.3e-15, 3.7e-15]}, "kT = 10 eV": {"value": 2.5e-14, "with_the_methods'_highest_and_lowest_ionisation_energies": [2.4e-14, 2.6e-14]}}, "on_G₀W₀'s_levels": {"G₀W₀_levels_[binding_eV,kinetic_eV,electrons,make-up]": [[13.2, 40.7, 2, "49% H 1s, 34% F 2p"], [14.7, 69.0, 2, "76% F 2p"], [14.8, 87.2, 2, "99% F 2p"], [15.1, 84.4, 2, "99% F 2p"], [16.2, 55.7, 2, "62% F 2p, 24% Ge 4p"], [16.2, 61.8, 2, "71% F 2p"], [16.5, 78.1, 2, "90% F 2p"], [20.1, 36.4, 2, "37% Ge 4s, 33% F 2p"], [36.5, 103.3, 4, "88% F 2s"], [673.3, 1012.9, 4, "100% F 1s", "DFT's"]], "BEB_cross_section_Å²": {"15 eV": 0.118, "20 eV": 1.14, "30 eV": 3.08, "50 eV": 4.96, "70 eV": 5.63, "100 eV": 5.83, "200 eV": 5.07, "500 eV": 3.21, "1000 eV": 2.01}, "its_peak": {"eV": 96, "Å²": 5.83}, "BEB_rate_coefficient_for_Maxwellian_electrons_m³_per_s": {"kT = 2 eV": 2.6e-17, "kT = 3 eV": 3.9e-16, "kT = 5 eV": 4e-15, "kT = 10 eV": 2.9e-14}, "agreement": "Its first level, at 13.23 eV, is 3% above ωB97M-V's vertical ionisation energy. Its peak is 12% above that on Hartree–Fock's levels, and its rate at kT = 3 eV is 15% above theirs."}, "in_ωB97M-V": {"dipole_moment_D": 2.75, "mean_polarisability_Å³": 4.46}, "atoms_in_ωB97X-D3(BJ)_Å": "Ge 0.000 0.000 0.000; H 1.174 -0.823 -0.516; H 0.174 1.502 0.186; F -0.496 -0.672 1.513; F -1.339 -0.252 -1.064", "run_times": ["ωB97X-D3(BJ) relaxations of a neutral species, with its vibrations, and its single points in four functionals and with spin–orbit coupling, and its ions at that structure, its Hartree–Fock orbitals and its dipole in small fields, in PySCF (5 atoms): 109 s on 4 vCPUs (AMD EPYC).", "ωB97X-D3(BJ) single points of a neutral and its cation, with the neutral's Hartree–Fock orbitals and G0W0 levels, in PySCF (5 atoms): 26 s on 4 vCPUs (Intel Xeon)."]}